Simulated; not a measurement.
{"formula": "Y4AsP2S", "space_group": "P2/m", "property": "optical response and colour of a metal", "method": {"name": "r²SCAN", "program": "dft", "known_error": "In our tests on 21 metals, its reflectance near 633 nm missed the measured one by 4 percentage points in the median, but by 19 to 28 in copper, TiN and AuAl₂, and in an earlier test by 38 in VN."}, "notes": ["The spectrum is that of independent particles, without local fields or spin–orbit coupling. The free electrons' damping isn't calculated, but taken as 0.1 eV. The transitions between bands are smeared by 0.1 eV, and their lifetimes, which would smooth peaks and dips, are left out.", "A reflectance is a flat surface's at normal incidence, and the colour is that of its mirror reflection in daylight. They and ε are means over polarisations. The film is free-standing and has that mean ε, and the sunlight is AM1.5G. The sphere is far smaller than the wavelength, and a value for a range is a mean over photon energy.", "The lowest plasmon is taken as the first energy at which ε₁ rises through zero with an ε₂ under 2, or under 5 if that zero is sharp. The strongest peak of energy loss can lie far higher."], "values": {"unscreened_plasma_energy_of_free_electrons_eV": 3.96, "polarisation_of_plasmon_and_onset": "none, as they are those of the mean ε", "lowest_plasmon_eV": 1.24, "interband_onset_eV": null, "width_of_clear_window_above_plasmon_eV": 0.28, "reflectance_percent": {"450 nm": 32, "550 nm": 29, "633 nm": 27, "650 nm": 27}, "permittivity_at_633_nm": {"ε1": 7.9, "ε2": 4.8}, "interband_ε2": {"0.5 eV": 3.1, "0.75 eV": 0.79, "1 eV": 0.4, "1.25 eV": 0.28, "1.5 eV": 0.88, "2 eV": 4.7, "3 eV": 8.2, "5 eV": 8.4}, "colour_CIELAB": {"L*": 61, "a*": -1, "b*": -4, "C*": 5}, "sunlight_absorbed_by_an_opaque_piece_percent": 62, "daylight_through_a_10_nm_film_percent": 54, "width_of_hyperbolic_range_eV": 0.0, "absorption_of_a_small_sphere_in_water_um2_per_um3": {"400 to 700 nm": 9.7, "700 to 1350 nm": 15}, "mean_interband_ε2_from_800_to_2500_nm": 0.74}, "structure": {"cell": {"a": 6.948, "b": 4.02, "c": 6.964, "beta": 109.42}, "sites": [["Y", "2m", 0.2465, 0, 0.7419], ["Y", "2n", 0.2519, 0.5, 0.2568], ["As", "1a", 0, 0, 0], ["P", "1f", 0, 0.5, 0.5], ["P", "1g", 0.5, 0, 0.5], ["S", "1e", 0.5, 0.5, 0]], "relaxed_in": "r²SCAN", "starting_structure": "a calculated one from the Alexandria database"}, "ground_state": {"method": "r²SCAN", "program": "dft", "energy_above_hull_meV_per_atom": 6, "magnetic_order": "none"}, "notes_on_the_results": {"notes": ["With the transitions between bands, the lowest plasmon lies at 1.24 eV, where the mean ε₁ rises through zero and ε₂, with the free electrons' part, is 1.1.", "Up to 8 eV, the mean ε₂ of the transitions between bands has local peaks of 8.4 at 3.2 eV and 8.4 at 5.0 eV. It is already over 1 at 0.3 eV, the lowest energy that is looked at, so no onset is given. But it falls under 1 higher up. Counting only energies below 5 eV, it stays there longest from 0.69 eV, and that stretch ends at 1.52 eV. It stays under 1 from the plasmon up to 1.52 eV, which is a clear window of 0.28 eV.", "Between 0.5 and 5 eV, a small sphere of it in water absorbs with its most prominent peak at 1.10 eV, where its cross-section for each volume is 73 μm² per μm³ and ε is −3.3 + 1.5i for the polarisation that absorbs most. The sphere's plasmon needs ε₁ near −3.5 and a small ε₂.", "From 6.29 eV to 6.73 eV, ε₁ is negative for one polarisation and positive for another. But to count as hyperbolic it has to be larger in size than ε₂ in both, and no such range is 0.05 eV wide. Within that stretch it comes nearest at 6.60 eV, where ε is −0.31 + 7.6i at 15° from c and 0.27 + 7.3i at 35° from a."]}, "run_times": {"this_property": ["r²SCAN single point with independent-particle optics (8 atoms, 336 k-points, 168-point k-mesh for the optics, 111 bands, k·p interpolation between the k-points): 87 s on 4 vCPUs (AMD EPYC)."]}}